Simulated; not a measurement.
{"formula": "BaMgZn2In2", "space_group": "P-3m1", "property": "optical response and colour of a metal", "method": {"name": "r²SCAN", "program": "dft", "known_error": "In our tests on 21 metals, its reflectance near 633 nm missed the measured one by 4 percentage points in the median, but by 19 to 28 in copper, TiN and AuAl₂, and in an earlier test by 38 in VN."}, "notes": ["The spectrum is that of independent particles, without local fields or spin–orbit coupling. The free electrons' damping isn't calculated, but taken as 0.1 eV. The transitions between bands are smeared by 0.1 eV, and their lifetimes, which would smooth peaks and dips, are left out.", "A reflectance is a flat surface's at normal incidence, and the colour is that of its mirror reflection in daylight. They and ε are means over polarisations. The film is free-standing and has that mean ε, and the sunlight is AM1.5G. The sphere is far smaller than the wavelength, and a value for a range is a mean over photon energy.", "The lowest plasmon is taken as the first energy at which ε₁ rises through zero with an ε₂ under 2, or under 5 if that zero is sharp. The strongest peak of energy loss can lie far higher. Over 8 eV ε₁ often grazes zero, so the plasmon can be many eV wide, and another zero could have counted. Its energy hasn't been tested against measurement."], "structure": {"cell": {"a": 4.663, "c": 8.08}, "sites": [["Ba", "1a", 0, 0, 0], ["Mg", "1b", 0, 0, 0.5], ["Zn", "2d", "1/3", "2/3", 0.3142], ["In", "2d", "1/3", "2/3", 0.7]], "relaxed_in": "r²SCAN", "starting_structure": "a calculated one from the Alexandria database"}, "values": {"unscreened_plasma_energy_of_free_electrons_eV": 4.51, "least_unscreened_plasma_energy_over_polarisations_eV": 3.87, "polarisation_of_plasmon_and_onset": "across c", "lowest_plasmon_eV": 10.47, "interband_onset_eV": null, "reflectance_percent": {"450 nm": 64, "550 nm": 63, "633 nm": 62, "650 nm": 62}, "permittivity_at_633_nm": {"ε1": -7.2, "ε2": 31}, "interband_ε2": {"0.5 eV": 42, "0.75 eV": 25, "1 eV": 19, "1.25 eV": 22, "1.5 eV": 32, "2 eV": 29, "3 eV": 11, "5 eV": 3.8}, "plasmonic_quality_−ε1/ε2_at_633_nm": 0.23, "colour_CIELAB": {"L*": 83, "a*": -1, "b*": -1, "C*": 1}, "sunlight_absorbed_by_an_opaque_piece_percent": 39, "daylight_through_a_10_nm_film_percent": 18, "width_of_hyperbolic_range_eV": 0.0, "absorption_of_a_small_sphere_in_water_um2_per_um3": {"400 to 700 nm": 12, "700 to 1350 nm": 4.7}, "mean_interband_ε2_from_800_to_2500_nm": 25}, "ground_state": {"method": "r²SCAN", "program": "dft", "energy_above_hull_meV_per_atom": 94, "magnetic_order": "none"}, "notes_on_the_results": {"notes": ["The free electrons' plasma energy is 4.51 eV (4.8 across c and 3.9 along c). The plasmon is given for light polarised across c, where the crystal conducts best. That polarisation's ε₁ first rises through zero at 1.12 eV, but with an ε₂ of 23 that is too damped to count as a plasmon. The lowest zero that is sharp, or has little loss, is the plasmon at 10.47 eV.", "Up to 8 eV, the mean ε₂ of the transitions between bands has a local peak of 32 at 1.8 eV. For light polarised across c, the ε₂ of the transitions between bands is already over 1 at 0.3 eV, the lowest energy that is looked at, so no onset is given. A clear window, in which it stays under 1 just above the plasmon, is looked for only where the plasmon lies under 5 eV.", "At 633 nm, by axis, ε is −11 + 38i across c and 1.2 + 17i along c. Depending on the polarisation, it reflects 69% across c and 49% along c, a contrast of 19 points by the unrounded values.", "The absorption of a small sphere of it in water has no strong, clear peak between 0.5 and 5 eV, but rises to 139 μm² per μm³ by 5 eV. The sphere's plasmon needs ε₁ near −3.5 and a small ε₂.", "From 1.61 eV to 3.41 eV, ε₁ is negative for one polarisation and positive for another, and that is the widest of several such stretches. But to count as hyperbolic it has to be larger in size than ε₂ in both, and no such range is 0.05 eV wide. Within that stretch it comes nearest at 2.24 eV, where ε is −17 + 25i across c and 6.0 + 14i along c."]}, "run_times": {"this_property": ["r²SCAN single point with independent-particle optics (6 atoms, 450 k-points, 84 bands, k·p interpolation between the k-points): 1.9 min on 4 vCPUs (Intel Xeon)."]}}